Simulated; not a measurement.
{"formula": "Sc3BO6", "space_group": "Cmc2_1", "property": "band gap under pressure", "method": {"name": "r²SCAN, from cells of slightly less and more volume with the shape and atoms relaxed, at 0 K", "program": "dft", "known_error": "In our tests of r²SCAN on nine mostly stiff crystals without moments, the gap's dE/d ln V was on average 1.0 eV from the measured one and its dE/dP 7 meV per GPa, though a soft crystal's error per GPa can be many times that."}, "notes": ["The remaining notes are on the crystal's structure and ground state.", "The gap in r²SCAN is typically 20 to 30% too narrow, by our tests."], "caution": "Some of these results are doubtful; see the notes after them.", "structure": {"cell": {"a": 8.159, "b": 10.212, "c": 4.84}, "sites": [["Sc", "4a", 0, 0.1021, 0], ["Sc", "8b", 0.1903, 0.3933, 0.0569], ["B", "4a", 0, 0.3044, 0.6066], ["O", "4a", 0, 0.2942, 0.3001], ["O", "4a", 0, 0.4411, 0.72], ["O", "8b", 0.1447, 0.24, 0.742], ["O", "8b", 0.1617, 0.0198, 0.281]], "relaxed_in": "r²SCAN", "starting_structure": "a calculated one from the Alexandria database"}, "values": {"gap_slope_with_pressure_meV_per_GPa": null, "gap_slope_with_log_volume_eV": null, "least_direct_gap_slope_with_log_volume_eV": null, "hydrostatic_bulk_modulus_GPa": 171}, "ground_state": {"method": "r²SCAN", "program": "dft", "energy_above_hull_meV_per_atom": 56, "band_gap_eV": 4.32, "magnetic_order": "none"}, "notes_on_the_results": {"notes": ["With 2% less and more volume (steps of 0.02 in ln V), and the shape and atoms relaxed, the pressure changes by +3.69 and −3.16 GPa, which is a bulk modulus of 171 GPa. Each 1% of volume changes a by 0.30%, b by 0.48% and c by 0.22%.", "The r²SCAN gap changes by −3 meV when squeezed and by +14 meV when stretched. Those make no single slope. The squeezed side alone gives a dE/d ln V of 0.17 eV and the stretched side 0.71, and neither counts as a result.", "The least direct gap changes by −5 meV when squeezed and by +16 meV when stretched. Those make no single slope. The squeezed side alone gives a dE/d ln V of 0.26 eV and the stretched side 0.80, and neither counts as a result."]}, "run_times": {"this_property": ["r²SCAN relaxation in a fixed cell, 6 runs (20 atoms, 192 k-points): from 13 s (2 steps) to 27 s (6 steps) on 16 vCPUs (AMD EPYC), summing to 2.2 min.", "r²SCAN single point with band energies (20 atoms, 54 k-points, bands at 47 k-points): 28 s on 4 vCPUs (AMD EPYC).", "r²SCAN single point with band energies, 2 runs (20 atoms, 54 k-points, bands at 47 k-points): 9 s each on 16 vCPUs (AMD EPYC).", "Together these used 43 vCPU-minutes."]}}